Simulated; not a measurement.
{"material": "Pt(111) on ZrO₂(101) (tetragonal zirconia structure)", "family": "metal films on oxides and halides", "design": {"metal": "Pt(111)", "substrate": "t-ZrO2(101)"}, "interface": "Pt(111) on ZrO₂(101) (tetragonal zirconia structure)", "metal_structure": "fcc", "model": "A clean film on a clean face, at 0 K. It is strained to a common cell with at least six of its atoms to a layer, and never to a smaller one or a multiple of that, even where the two lattices match, so it usually meets the face at many different sites. The work of adhesion is the work to part them, or twice the metal's surface energy if that is less. The contact angle follows from it by the Young–Dupré equation.", "method": "r²SCAN+rVV10 with PAW at 450 eV, in the DFT code. The learned potential PET-MAD searched for the face's reconstruction and the film's placing, and DFT relaxed the lowest that it found, with the ceramic's lower half held and the film's outer layers rigid. There is no dipole correction. Each material's crystal and surface energy, and an insulator's band edges, were calculated once beforehand, and aren't among this design's timed runs.", "check_against_measurements": {"summary": "The work of adhesion was compared with published wetting, mostly read at second hand (Harding 1970, Ogino 1973, Li 1992, Gladkikh 2015, and others). Nearly all is of liquid drops, whose works were divided by 0.78, the median ratio of the liquids' measured tensions to the calculated surface energies. On 46 pairs, changes were 0.73 J/m² off, against 0.84 for predicting none, but changes of substrate alone were no better than predicting none, and Fe, Co and Ni on silica came out about 1 J/m² too low. So the least change is supported only for a change of metal. A single contact angle, fitted to all pairs, does better, at 0.60. Pairs that reacted in the laboratory were left out, though some are allowed here, such as Ti on MgO. The angle was not scored, and the height and the barrier are unchecked. Three pairs that were found later, on Y₂O₃ and BaTiO₃, were missed by 0.4 to 0.6 J/m², and leave those figures nearly as they are. Only 16 of the listed crystals were compared, so the rest are unchecked, as are films of Sb, Bi and compounds.", "properties": {"work of adhesion": {"bar": "missed, with an error in a change of 0.73 J/m² where at most 0.45 was allowed, and 73% of signs right where 80% were needed", "least_change_taken_as_resolved": "0.8 J/m²"}}, "failed": {"a work of adhesion's change between two substrates": "an error in a change of 0.68 J/m², against a bar of 0.45 and 0.60 for predicting no change"}}, "work_of_adhesion_J_per_m2": 1.31, "work_to_part_J_per_m2": 1.31, "work_to_part_before_sides_relax_J_per_m2": 1.71, "work_to_part_by_PET_MAD_J_per_m2": 0.82, "given_back_as_sides_relax_J_per_m2": {"film": 0.02, "ceramic": 0.37}, "contact_angle_degrees": 112, "metal_surface_energy_J_per_m2": 2.1, "ceramic_surface_energy_mean_of_both_faces_J_per_m2": 1.48, "first_layer_above_highest_ceramic_atom_angstrom": 2.04, "first_layer_to_nearest_ceramic_atom": {"Pt–O": {"least_angstrom": 2.08, "mean_angstrom": 2.68, "film_atoms": 7, "film_atoms_near_the_least": 3, "near_means_within_angstrom": 0.35}, "Pt–Zr": {"least_angstrom": 2.69, "mean_angstrom": 3.21, "film_atoms": 7, "film_atoms_near_the_least": 1, "near_means_within_angstrom": 0.35}}, "in_the_top_angstrom_of_a_cell_of_the_bare_face": "2 O and 2 Zr", "area_angstrom2": 45.4, "film_principal_strains": [-0.0062, -0.0214], "angle_as_laid_between_film_shortest_in_plane_bond_and_face_shortest_repeat_degrees": 19.4, "k_mesh": [4, 4, 1], "electron_barrier_with_HSE06_edges_eV": 2.64, "ceramic_HSE06_gap_on_its_mesh_eV": 5.71, "barrier_range_over_the_middle_atoms_eV": 0.74, "barrier_definition": "The bulk's HSE06 conduction edge, lined up on the electrostatic potential at the slab's middle atoms, less the slab's r²SCAN+rVV10 Fermi level. The range is the span of those atoms' line-ups. That span is between single sites of a thin, relaxed slab, and isn't the mean's error. In 173 test designs the innermost atoms alone moved the mean by at most about 0.25 eV.", "bulk_HSE06_and_r2SCAN_edges_seconds_on_16_CPUs": 43, "structure_relaxed_by_PET_MAD": {"cell_angstrom": [[0.0, -7.187, 0.0], [6.321, -3.593, 0.0], [0.0, 0.0, 27.711]], "elements": ["O", "O", "O", "O", "Zr", "Zr", "Zr", "Zr", "O", "O", "O", "O", "O", "O", "O", "O", "Zr", "Zr", "Zr", "Zr", "O", "O", "O", "O", "O", "O", "O", "O", "Zr", "Zr", "Zr", "Zr", "O", "O", "O", "O", "Pt", "Pt", "Pt", "Pt", "Pt", "Pt", "Pt", "Pt", "Pt", "Pt", "Pt", "Pt", "Pt", "Pt", "Pt", "Pt", "Pt", "Pt", "Pt", "Pt", "Pt", "Pt", "Pt", "Pt", "Pt", "Pt", "Pt", "Pt"], "positions_angstrom": [[5.3, -5.202, 5.5], [5.3, -8.796, 5.5], [1.806, -7.143, 5.751], [1.806, -3.549, 5.751], [0.832, -5.314, 6.36], [0.832, -1.721, 6.36], [4.074, -7.261, 6.455], [4.074, -3.668, 6.455], [3.239, -5.397, 7.049], [3.239, -8.99, 7.049], [5.955, -7.078, 7.276], [5.955, -3.484, 7.276], [1.065, -5.293, 8.438], [1.065, -1.7, 8.438], [3.822, -7.187, 8.737], [3.822, -3.594, 8.737], [2.968, -5.39, 9.327], [2.968, -1.797, 9.327], [6.129, -7.187, 9.327], [6.129, -3.594, 9.327], [5.228, -5.377, 9.728], [5.285, -8.98, 10.047], [1.696, -7.054, 10.228], [1.685, -3.57, 10.23], [3.23, -5.278, 11.502], [3.079, -8.922, 11.365], [5.779, -7.041, 11.702], [5.859, -3.717, 11.72], [4.991, -5.387, 12.557], [5.047, -8.971, 12.25], [1.805, -7.181, 12.27], [1.898, -3.578, 12.268], [0.886, -5.351, 12.6], [1.042, -1.831, 13.052], [3.655, -7.281, 13.214], [3.796, -3.294, 13.212], [8.503, -15.616, 15.342], [9.446, -18.151, 15.229], [10.325, -13.572, 15.236], [5.834, -15.101, 15.272], [11.241, -16.119, 15.293], [6.706, -10.451, 15.294], [7.59, -13.024, 15.208], [7.046, -16.121, 17.665], [8.0, -11.483, 17.567], [8.836, -14.048, 17.606], [10.662, -19.24, 17.578], [9.774, -16.635, 17.66], [11.573, -14.589, 17.658], [6.161, -13.548, 17.636], [5.571, -9.443, 19.945], [6.474, -12.01, 19.945], [7.377, -14.577, 19.945], [9.183, -12.523, 19.945], [8.28, -17.144, 19.945], [10.086, -15.09, 19.945], [10.989, -17.657, 19.945], [8.581, -15.603, 22.211], [9.484, -18.17, 22.211], [10.387, -13.55, 22.211], [5.872, -15.09, 22.211], [11.29, -16.117, 22.211], [6.775, -10.47, 22.211], [7.678, -13.037, 22.211]]}, "structure_relaxed_by_DFT": {"cell_angstrom": [[0.0, -7.187, 0.0], [6.321, -3.593, 0.0], [0.0, 0.0, 27.711]], "elements": ["O", "O", "O", "O", "Zr", "Zr", "Zr", "Zr", "O", "O", "O", "O", "O", "O", "O", "O", "Zr", "Zr", "Zr", "Zr", "O", "O", "O", "O", "O", "O", "O", "O", "Zr", "Zr", "Zr", "Zr", "O", "O", "O", "O", "Pt", "Pt", "Pt", "Pt", "Pt", "Pt", "Pt", "Pt", "Pt", "Pt", "Pt", "Pt", "Pt", "Pt", "Pt", "Pt", "Pt", "Pt", "Pt", "Pt", "Pt", "Pt", "Pt", "Pt", "Pt", "Pt", "Pt", "Pt"], "positions_angstrom": [[5.3, -5.202, 5.5], [5.3, -8.796, 5.5], [1.806, -7.143, 5.751], [1.806, -3.549, 5.751], [0.832, -5.314, 6.36], [0.832, -1.721, 6.36], [4.074, -7.261, 6.455], [4.074, -3.668, 6.455], [3.239, -5.397, 7.049], [3.239, -8.99, 7.049], [5.955, -7.078, 7.276], [5.955, -3.484, 7.276], [1.065, -5.293, 8.438], [1.065, -1.7, 8.438], [3.822, -7.187, 8.737], [3.822, -3.594, 8.737], [2.968, -5.39, 9.327], [2.968, -1.797, 9.327], [6.129, -7.187, 9.327], [6.129, -3.594, 9.327], [5.226, -5.376, 9.735], [5.28, -8.978, 10.023], [1.702, -7.066, 10.215], [1.693, -3.572, 10.224], [3.222, -5.295, 11.498], [3.088, -8.924, 11.353], [5.787, -7.048, 11.675], [5.868, -3.707, 11.691], [5.009, -5.382, 12.54], [5.048, -8.96, 12.232], [1.814, -7.178, 12.256], [1.91, -3.585, 12.263], [0.89, -5.352, 12.592], [1.046, -1.834, 13.013], [3.662, -7.297, 13.191], [3.817, -3.283, 13.185], [8.544, -15.646, 15.29], [9.512, -18.168, 15.216], [10.372, -13.601, 15.217], [5.891, -15.114, 15.238], [11.291, -16.137, 15.227], [6.747, -10.472, 15.26], [7.635, -13.041, 15.199], [7.057, -16.133, 17.61], [7.988, -11.501, 17.533], [8.853, -14.066, 17.55], [10.677, -19.229, 17.527], [9.781, -16.65, 17.59], [11.57, -14.59, 17.588], [6.172, -13.558, 17.585], [5.562, -9.452, 19.87], [6.466, -12.018, 19.87], [7.368, -14.585, 19.87], [9.174, -12.532, 19.87], [8.272, -17.152, 19.87], [10.078, -15.098, 19.87], [10.981, -17.665, 19.87], [8.572, -15.612, 22.136], [9.476, -18.178, 22.136], [10.379, -13.558, 22.136], [5.864, -15.098, 22.136], [11.282, -16.125, 22.136], [6.766, -10.478, 22.136], [7.67, -13.045, 22.136]]}, "run_times": ["search of a film's placings with PET-MAD (64 atoms): 54 s on 16 vCPUs (AMD EPYC).", "r²SCAN+rVV10 relaxation of a slab, 5 runs (28 to 64 atoms): 23 to 226 s each on 16 vCPUs (AMD EPYC, Intel Xeon).", "r²SCAN+rVV10 levels of a slab (64 atoms): 42 s on 16 vCPUs (AMD EPYC)."]}